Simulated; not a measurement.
{"formula": "NaTl3Cr2O8", "space_group": "P-3m1", "property": "band gap", "method": {"name": "HSE06, without phonons or spin–orbit coupling, but for the values that name the coupling", "program": "dft", "known_error": "We have no test on chromates, and in our tests on 35 oxides of other early transition metals with wide gaps, HSE06 lay 1.0 eV above the measured edge of absorption on average."}, "notes": ["The chromate ion also absorbs light below this gap, by an excitation within the ion, so the gap is no edge of absorption.", "The change that spin–orbit coupling makes to the gap is from HSE06 made self-consistent with it."], "structure": {"cell": {"a": 5.868, "c": 7.675}, "sites": [["Na", "1a", 0, 0, 0], ["Tl", "1b", 0, 0, 0.5], ["Tl", "2d", "1/3", "2/3", 0.1715], ["Cr", "2d", "1/3", "2/3", 0.7176], ["O", "2d", "1/3", "2/3", 0.5054], ["O", "6i", 0.1805, 0.8195, 0.791]], "relaxed_in": "r²SCAN", "starting_structure": "a calculated one from the Alexandria database"}, "values": {"band_gap_eV": 3.32, "gap_type": "indirect", "valence_top_at": "Γ", "conduction_bottom_at": "A", "least_direct_gap_eV": 3.51, "least_direct_gap_at": "Γ", "band_gap_with_spin_orbit_eV": 3.21, "least_direct_gap_with_spin_orbit_eV": 3.41}, "ground_state": {"method": "r²SCAN", "program": "dft", "energy_above_hull_meV_per_atom": 0, "band_gap_eV": 2.56, "band_gap_with_spin_orbit_eV": 2.46, "magnetic_order": "none"}, "run_times": {"this_property": ["HSE06 single point with band energies (14 atoms, 48 k-points, bands at 4 k-points): 33 s on 16 vCPUs (Intel Xeon).", "HSE06 single point (14 atoms, 18 k-points): 10 s on 16 vCPUs (Intel Xeon).", "HSE06+SOC single point (14 atoms, 18 k-points): 81 s on 16 vCPUs (Intel Xeon).", "Together these used 33 vCPU-minutes."]}}